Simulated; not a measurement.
{"formula": "TiNbO4", "space_group": "C2/m", "property": "electric field gradients and quadrupole couplings", "method": {"name": "r²SCAN+U (U = 1.4 eV on Ti)", "program": "dft", "known_error": "In our tests on 74 crystals, none a known magnet or with a U, 83 quadrupole couplings lay typically 10% from the measured ones, but small ones can be far off, and in four salts with nearly degenerate d orbitals Fe's Mössbauer splittings were mostly 1.6 to 3 times too large."}, "notes": ["The gradients are for atoms at rest. Vzz is the tensor's principal value of largest size. A coupling is the size of eQVzz/h, for the isotope's tabulated quadrupole moment Q (Stone, IAEA, INDC(NDS)-0833, 2021). A site's number counts its element's sites in the structure's order.", "The gradients are those of the magnetic state, whose order, uneven filling of the orbitals or slight distortion can give a site a gradient or an asymmetry that the structure's symmetry forbids. Where it makes a site's atoms differ, the largest is given. An NQR line leaves out the hyperfine field of that order, which would split it.", "The remaining notes are on the crystal's structure and ground state.", "r²SCAN+U can choose the wrong magnetic order, or give one to a crystal that really has none.", "A U can give moments to a compound with one d electron that really has none, as it does the metal SrVO₃, and VO₂, whose ions really pair."], "caution": "Some of these results are doubtful; see the notes after them.", "values": {"sites": {"Ti": {"Vzz_1e21_V_per_m2": 7.94, "asymmetry": 0.26, "isotope": "49Ti", "quadrupole_coupling_size_MHz": 47.4, "highest_NQR_line_MHz": 10.1}, "Nb": {"Vzz_1e21_V_per_m2": 2.74, "asymmetry": 0.89, "Vzz_axis": "towards a neighbouring O", "isotope": "93Nb", "quadrupole_coupling_size_MHz": 21.2, "highest_NQR_line_MHz": 3.29}, "O1": {"Vzz_1e21_V_per_m2": -1.46, "asymmetry": 0.68, "isotope": "17O", "quadrupole_coupling_size_MHz": 0.906, "highest_NQR_line_MHz": 0.252}, "O2": {"Vzz_1e21_V_per_m2": -0.33, "asymmetry": 0.99, "isotope": "17O", "quadrupole_coupling_size_MHz": 0.204, "highest_NQR_line_MHz": 0.054}, "O3": {"Vzz_1e21_V_per_m2": -1.19, "asymmetry": 0.11, "isotope": "17O", "quadrupole_coupling_size_MHz": 0.738, "highest_NQR_line_MHz": 0.221}, "O4": {"Vzz_1e21_V_per_m2": 3.02, "asymmetry": 0.87, "isotope": "17O", "quadrupole_coupling_size_MHz": 1.87, "highest_NQR_line_MHz": 0.504}}}, "structure": {"cell": {"a": 12.516, "b": 3.92, "c": 6.696, "beta": 106.3}, "sites": [["Ti", "4i", 0.202, 0, 0.3055], ["Nb", "4i", 0.1031, 0, 0.7236], ["O", "4i", 0.0536, 0, 0.362], ["O", "4i", 0.1375, 0, 0.0056], ["O", "4i", 0.2524, 0, 0.6403], ["O", "4i", 0.3688, 0, 0.3023]], "relaxed_in": "r²SCAN+U (U = 1.4 eV on Ti)", "starting_structure": "a calculated one from the Alexandria database"}, "ground_state": {"method": "r²SCAN+U", "program": "dft", "energy_above_hull_meV_per_atom": 0, "magnetic_order": "antiferromagnetic"}, "notes_on_the_results": {"notes": ["By Löwdin's projections, Nb's d orbitals hold 3.05 electrons, and dxy + dx²−y² − (dxz + dyz)/2 − dz² is −0.05, with z along the axis of Vzz. These counts move charge from anions to cations, so they compare only between sites with like neighbours, and to about 0.03 electron. A positive imbalance makes Vzz more positive, but uneven p orbitals, which aren't counted, often outweigh it.", "Where the asymmetry is near 1, Vzz's sign and axis say little.", "The remaining notes are on the crystal's structure and ground state.", "The electrons with a U may settle in several states, and this is the lowest that a search found in this cell."]}, "run_times": {"this_property": ["r²SCAN+U single point with electric field gradients (24 atoms, 144 k-points, spin-polarised): 35 s on 16 vCPUs (AMD EPYC).", "r²SCAN+U single point (24 atoms, 144 k-points, spin-polarised): 30 s on 16 vCPUs (AMD EPYC).", "Together these used 17 vCPU-minutes."]}}